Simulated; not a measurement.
{"formula": "HgAl2Se4", "space_group": "I-4", "property": "piezoelectric response", "method": {"name": "r²SCAN, from the Berry phases and stresses of strained cells, the Born charges and the vibrations at Γ, at 0 K", "program": "dft", "known_error": "In our tests of r²SCAN on three crystals like wurtzite, d₃₃ was 2 to 20% from the measured one, and a soft crystal's coefficients, or those whose electrons' and atoms' parts largely cancel, can be much further off."}, "notes": ["The coefficients are the independent ones of one domain, in Voigt's notation, with x along a and y in the plane of a and b. e is for a held strain, and d for a free crystal. Both change sign in the inverted crystal.", "The values leave out spin–orbit coupling.", "The remaining notes are on the crystal's structure and ground state.", "The gap in r²SCAN is typically 20 to 30% too narrow, by our tests.", "With spin–orbit coupling a gap in r²SCAN is usually too narrow, so it needn't be nearer the real one than the gap without."], "caution": "The crystal's structure or ground state is in some doubt; see the notes after the results.", "structure": {"cell": {"a": 5.811, "c": 10.819}, "sites": [["Hg", "2a", 0, 0, 0], ["Al", "2b", 0, 0, 0.5], ["Al", "2c", 0, 0.5, 0.25], ["Se", "8g", 0.2279, 0.2307, 0.6377]], "relaxed_in": "r²SCAN", "starting_structure": "a measured one from the Crystallography Open Database"}, "values": {"largest_longitudinal_e_C_per_m2": 0.3, "largest_longitudinal_d_pC_per_N": 5.4, "largest_shear_d_pC_per_N": 9.9, "size_of_hydrostatic_d_pC_per_N": 0.0, "largest_longitudinal_g_mV_m_per_N": 53.9, "largest_thickness_coupling_k2_percent": 1.2, "largest_shear_thickness_coupling_k2_percent": 2.9, "largest_clamped_film_e31f_C_per_m2": 0.3, "largest_harvesting_figure_GPa": 0.91, "e_C_per_m2": {"e14": 0.26, "e15": -0.15, "e31": -0.07, "e36": 0.17}, "d_pC_per_N": {"d14": 8.7, "d15": -4.9, "d31": -2.4, "d36": 6.4}, "elastic_constants_GPa": {"C11": 55.8, "C12": 25.0, "C13": 32.2, "C33": 56.4, "C44": 30.2, "C66": 27.0, "C16": 1.0}}, "ground_state": {"method": "r²SCAN", "program": "dft", "energy_above_hull_meV_per_atom": 0, "magnetic_order": "none"}, "notes_on_the_results": {"notes": ["The longitudinal e is largest in size along (x, y, z) = (0.42, 0.70, 0.58), at +0.30 C/m². Of that, −0.61 comes from the electrons with the atoms held, and +0.91 from the atoms' shifts.", "A plate's most nearly longitudinal thickness vibration has a coupling k² of up to 1.2%, with the plate's normal along (x, y, z) = (0.40, 0.74, 0.54). Along it, the static permittivity with the cell held is 11.0, and the stiffness against stretching is 75 GPa. A shear thickness vibration's k² is up to 2.9%, with the normal along (x, y, z) = (0.51, 0.86, 0.00). Its motion is along (x, y, z) = (0.00, 0.00, 1.00), with an e of 0.30 C/m² in size and a stiffness at zero field of 30.2 GPa. The static permittivity along that normal is 11.5.", "In a film that its substrate holds in the plane, the transverse coefficient e₃₁,f, which is the charge on its faces for a stretch in the plane, is up to 0.30 C/m² in size, with the film's normal along (x, y, z) = (−0.20, 0.98, 0.10). With that normal, e₃₁,f is −0.30 C/m² for a stretch along (x, y, z) = (−0.68, −0.21, 0.70), against +0.28 for one across that. Of the −0.30, +0.50 comes from the electrons with the atoms held, and −0.80 from the atoms' shifts. The harvesting figure e₃₁,f²/ε is up to 0.91 GPa, with the normal along (x, y, z) = (−0.20, 0.97, 0.10), where the film's relative permittivity is 11.5.", "In size, the largest longitudinal d is 5.4 pC/N, along (x, y, z) = (0.40, 0.71, 0.58). The largest voltage coefficient g of a plate with electrodes on its faces, which is d over the free crystal's permittivity, both along its normal, is 53.9 mV m/N, along (x, y, z) = (0.39, 0.70, 0.60). The largest shear coefficient of any cut is 9.9 pC/N in size, with the field along (x, y, z) = (0.51, 0.86, 0.00), and the shear in a plane that contains the field. The crystal isn't polar, so an equal pressure on all sides gives no polarisation.", "The remaining notes are on the crystal's structure and ground state.", "Learned potentials relaxed some other structures of this formula and put them higher, and DFT didn't calculate them, so one may still be lower."]}, "run_times": {"this_property": ["r²SCAN DFPT Γ-point phonons, permittivity and Born charges with their ground state (7 atoms, 75 k-points, 7×7×7 k-mesh for the density and further k-points of its own for the field's response): 49 s on 16 vCPUs (AMD EPYC).", "r²SCAN single point with Berry-phase polarisation, 5 runs (7 atoms, 6×6×6 k-mesh): 16 to 41 s each on 4 vCPUs (AMD EPYC), summing to 2.5 min.", "Together these used 23 vCPU-minutes."]}}